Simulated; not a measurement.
{"formula": "Ba2CaSnS4", "space_group": "P2/m", "property": "phonon spectrum", "method": {"name": "harmonic phonons by finite displacements in r²SCAN+rVV10", "program": "Our DFT code for the forces and phonopy 4.13 for the interpolation, with our own scripts for the force constants and sums", "known_error": "In our tests of r²SCAN, 11 of 136 crystals with a measured structure had an imaginary mode, and in 7 crystals whose lowest mode was at 20i to 73i cm⁻¹, VASP's lay within 9 cm⁻¹ of it."}, "notes": ["The force constants are from frozen waves at 8 distinct wavevectors, on a superlattice that is at least 8 Å across.", "The LO–TO splitting is from Born charges and ε∞ found by perturbation theory in our DFT code with r²SCAN.", "The optical frequencies at Γ are without the shift of the longitudinal modes.", "The zone's boundary is listed only where a wave doubles the cell.", "The dispersion's lines are in the reciprocal axes of the conventional cell, and run from Γ up to the wave that doubles the primitive cell. A point with * is interpolated, which is least sure for the lowest branches, and can make a real mode imaginary. At ζ = 0 the longitudinal modes have their shift for that direction. On a superlattice under 10 Å across, a low mode with * can be off by half or more, as one was in our test of HfVGe.", "A negative frequency is an imaginary one.", "Wavevectors q are in the reciprocal axes of the conventional cell.", "The values leave out spin–orbit coupling.", "The remaining notes are on the crystal's structure and ground state.", "The gap in r²SCAN+rVV10 is typically 20 to 30% too narrow, by our tests."], "caution": "Some of these results are doubtful; see the notes after them.", "values": {"has_imaginary_modes": true, "most_imaginary_frequency_cm-1": -68, "most_imaginary_at": "q = (0, 1/2, 0)", "highest_frequency_cm-1": 282, "optical_frequencies_at_gamma_cm-1": [-21, 40, 66, 68, 87, 114, 116, 141, 146, 149, 166, 174, 176, 184, 185, 191, 192, 192, 210, 238, 241], "highest_longitudinal_frequency_at_gamma_cm-1": 282, "frequencies_at_zone_boundary_cm-1": {"q = (0, 1/2, 0)": [-68, 67, 71, 73, 83, 85, 85, 100, 100, 135, 144, 158, 158, 158, 173, 177, 184, 192, 194, 196, 196, 207, 231, 233], "q = (1/2, 1/2, 1/2)": [-66, 45, 55, 65, 66, 70, 86, 95, 112, 135, 141, 151, 164, 169, 174, 174, 186, 187, 193, 193, 194, 200, 234, 237], "q = (1/2, 0, 1/2)": [-26, 39, 48, 51, 51, 68, 79, 82, 113, 116, 142, 142, 147, 157, 161, 175, 184, 189, 192, 196, 224, 237, 242, 249], "q = (0, 1/2, 1/2)": [-12, 70, 71, 76, 78, 83, 83, 112, 114, 141, 143, 152, 157, 168, 170, 173, 186, 189, 197, 200, 205, 217, 218, 220], "q = (0, 0, 1/2)": [11, 32, 65, 65, 67, 78, 91, 92, 109, 111, 138, 140, 145, 155, 171, 177, 186, 190, 197, 201, 212, 226, 258, 274], "q = (1/2, 0, 0)": [22, 50, 57, 59, 72, 80, 90, 91, 107, 114, 134, 150, 153, 168, 168, 174, 187, 190, 190, 195, 207, 220, 258, 274], "q = (1/2, 1/2, 0)": [22, 52, 64, 71, 87, 88, 97, 105, 111, 123, 143, 151, 161, 173, 174, 176, 187, 190, 192, 196, 199, 220, 221, 221]}, "dispersion_cm-1": {"(ζ, 0, 0)": {"ζ = 0": [-21, 0, 0, 0, 46, 66, 68, 90, 114, 116, 143, 149, 161, 174, 176, 182, 185, 185, 191, 192, 195, 238, 242, 280], "ζ = 1/8*": [-15, 17, 20, 26, 50, 67, 70, 91, 113, 115, 143, 149, 164, 172, 176, 179, 184, 186, 191, 191, 195, 237, 244, 279], "ζ = 1/4*": [10, 32, 40, 51, 57, 68, 73, 96, 111, 113, 141, 149, 169, 170, 170, 175, 185, 187, 190, 191, 196, 234, 250, 277], "ζ = 3/8*": [19, 44, 53, 60, 70, 73, 78, 98, 109, 112, 137, 150, 158, 168, 169, 174, 187, 190, 190, 194, 199, 227, 256, 275], "ζ = 1/2": [22, 50, 57, 59, 72, 80, 90, 91, 107, 114, 134, 150, 153, 168, 168, 174, 187, 190, 190, 195, 207, 220, 258, 274]}, "(0, ζ, 0)": {"ζ = 0": [0, 0, 0, 40, 51, 66, 68, 87, 116, 117, 141, 146, 166, 166, 174, 176, 184, 191, 192, 192, 210, 238, 242, 278], "ζ = 1/8*": [20, 26, 41, 44, 59, 72, 77, 86, 113, 125, 140, 149, 165, 170, 176, 177, 178, 187, 191, 193, 206, 231, 234, 275], "ζ = 1/4*": [9, 44, 48, 70, 76, 81, 87, 93, 105, 140, 146, 151, 159, 171, 174, 176, 182, 184, 189, 192, 198, 216, 221, 267], "ζ = 3/8*": [-53, 59, 60, 76, 81, 88, 93, 97, 102, 137, 144, 157, 161, 165, 167, 177, 183, 187, 192, 193, 205, 209, 210, 252], "ζ = 1/2": [-68, 67, 71, 73, 83, 85, 85, 100, 100, 135, 144, 158, 158, 158, 173, 177, 184, 192, 194, 196, 196, 207, 231, 233]}, "(0, 0, ζ)": {"ζ = 0": [-21, 0, 0, 0, 45, 66, 73, 87, 114, 116, 141, 149, 165, 174, 176, 176, 185, 186, 191, 192, 207, 238, 242, 282], "ζ = 1/8*": [-17, 16, 20, 25, 46, 67, 76, 88, 114, 116, 141, 148, 165, 171, 173, 176, 185, 185, 191, 195, 206, 240, 242, 282], "ζ = 1/4*": [-9, 28, 41, 49, 51, 68, 80, 91, 113, 115, 140, 147, 159, 163, 172, 176, 186, 189, 191, 199, 203, 237, 248, 279], "ζ = 3/8*": [8, 32, 56, 60, 68, 74, 80, 97, 111, 111, 140, 145, 146, 157, 171, 177, 186, 190, 196, 200, 206, 231, 255, 276], "ζ = 1/2": [11, 32, 65, 65, 67, 78, 91, 92, 109, 111, 138, 140, 145, 155, 171, 177, 186, 190, 197, 201, 212, 226, 258, 274]}}, "density_of_states": {"bin_width_cm-1": 20, "percent_of_modes": [1, 3, 7, 12, 9, 6, 4, 12, 15, 16, 6, 5, 3, 1, 0], "percent_imaginary": 1.4}, "mean_frequency_cm-1": null, "zero_point_energy_meV_per_atom": null, "vibrational_entropy_J_per_K_mol_atoms": null, "isochoric_heat_capacity_J_per_K_mol_atoms": null}, "structure": {"cell": {"a": 7.408, "b": 4.292, "c": 7.477, "beta": 109.38}, "sites": [["Ba", "1a", 0, 0, 0], ["Ba", "1f", 0, 0.5, 0.5], ["Ca", "1e", 0.5, 0.5, 0], ["Sn", "1g", 0.5, 0, 0.5], ["S", "2m", 0.2748, 0, 0.7629], ["S", "2n", 0.2722, 0.5, 0.2517]], "relaxed_in": "r²SCAN+rVV10", "starting_structure": "a calculated one from the Alexandria database"}, "ground_state": {"method": "r²SCAN+rVV10", "program": "our DFT code", "energy_above_hull_meV_per_atom": 99, "magnetic_order": "none"}, "notes_on_the_results": {"notes": ["There are imaginary modes at 5 of the 8 wavevectors that were calculated. The lowest calculated mode is 68i cm⁻¹ at q = (0, 1/2, 0). It has 47% of its kinetic energy on Sn, 34% on S and 19% on Ba. S moves furthest. So the crystal would distort at 0 K, unless zero-point motion prevents it. Heat can make such a structure stable, which harmonic phonons can't show.", "The sums over the modes don't count as values, since they need every mode to be real. With every imaginary mode, which is 1.4% of all, taken as a real one of the same size, the sums over the zone give a mean frequency of 142 cm⁻¹, a zero-point energy of 26.3 meV per atom, and at 298 K an entropy of 38.4 and a heat capacity of 23.8 J/(K·mol of atoms)."]}, "run_times": {"this_property": ["Our DFT code, r²SCAN+rVV10 single point (8 atoms, 128 k-points): 27 s on 4 vCPUs (Intel Xeon).", "Our DFT code, r²SCAN+rVV10 single point, 77 runs: from 6 s (8 atoms, 128 k-points) to 33 s (16 atoms, 4×4×4 k-mesh) on 16 vCPUs, summing to 22 min.", "Our DFT code, r²SCAN DFPT permittivity and Born charges with their ground state (8 atoms, 80 k-points, further k-points of its own for the field's response): 41 s on 16 vCPUs (Intel Xeon).", "phonopy, phonon spectrum and thermal properties from given force constants (8 atoms): 3 s on 4 vCPUs (AMD EPYC).", "phonopy, phonon density of states from given force constants (8 atoms): 2 s on 4 vCPUs (AMD EPYC).", "phonopy, phonon dispersion from given force constants (8 atoms): 1 s on 4 vCPUs (AMD EPYC).", "Together these used 6.0 vCPU-hours."]}}